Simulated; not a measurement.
{"material": "amorphous SiO₂/largely crystalline HfO₂ with an oxide layer of 75% Ta and 25% Sc", "family": "dipole layers between amorphous silica and largely crystalline hafnia", "design": {"dopant": "Sc", "codopant": "Ta", "share": 75}, "added_cations_1e14_per_cm2": {"Sc": 1.81, "Ta": 5.44}, "method": "Learned potentials made this structure. NEP89 quenched the two films, and PET-MAD relaxed them, and then, with every mass set to 25 u, melted the middle of the stack at 5000 K, held it at 3200 K for 4.5 ps, cooled it to 1400 K in 9 ps and then to 100 K, and relaxed it. r²SCAN at 500 eV (PAW, Γ point, dipole correction) then relaxed it for up to 12 steps, towards 0.12 eV/Å. Atoms tagged 0 stayed where the potentials put them, and those tagged 2 moved as one body. The undoped stacks' and crystalline oxides' values were calculated beforehand in the DFT code, with the same PAW files. A threshold shift is the vacuum step of a blank, which is the same stack with a layer of HfO₂, less this stack's.", "check_against_measurements": "This method missed its check: for six elements, differences between mean shifts were 0.32 V off, where 0.25 was allowed and predicting no change gives 0.44. That supports a large change's direction, and not its size. The other quantities are unchecked. Measured with Sc alone, in other stacks: −0.05 V for a whole film of its oxide, with fixed charge taken out (Adachi et al., ECS Transactions 11(4), 157, 2007).", "limits": "There is no silicon channel, gate metal or fixed charge, and the layer was put at the interface by hand. The potentials have no explicit long-range electrostatics. PET-MAD's energies favour large dipoles more than r²SCAN's do, so it probably exaggerates differences between layers. The slab's free faces can set its gap. The melt's height is fixed by an assumed volume for each oxide, which the added thickness mostly repeats.", "note": "This is one small glass. Its step scatters from glass to glass by 0.6 to 1.2 V, depending on the layer, so only the mean of many is a prediction. A state's shares are as the DFT code divides it among the atoms, and another division would give other shares.", "zero_of_the_shifts": "The blank only adds HfO₂ to HfO₂, which should shift nothing, yet its vacuum step lies 0.26 ± 0.05 V from that of the stack with no layer, for an unknown cause. So the zero of these shifts is unsure by about that much, and those from the blank were mostly more negative than the measured ones. This layer's mean shift is negative from the blank and positive from the stack with no layer, so the calculation doesn't show which way it moves a threshold.", "threshold_shift_of_all_cells_V": {"mean": -0.075, "standard_error": 0.071, "cells": 124, "mean_from_the_stack_with_no_layer": 0.193}, "r2SCAN": {"vacuum_step_hafnia_less_silica_eV": -1.836, "slab_gap_eV": 3.531, "highest_filled_state_shares": {"O": 0.93, "Si": 0.06, "Hf": 0.0, "Ta": 0.0, "Sc": 0.0}, "lowest_empty_state_shares": {"O": 0.34, "Si": 0.02, "Hf": 0.06, "Ta": 0.55, "Sc": 0.03}, "threshold_shift_V": 0.176, "largest_force_left_eV_per_angstrom": 0.064, "dopants": {"Sc": {"effective_coordination_number": 4.86, "oxygen_bond_angstrom": 2.078, "share_of_its_oxygens_on_Si": 0.44, "share_of_its_oxygens_on_Hf": 0.56}, "Ta": {"effective_coordination_number": 5.07, "oxygen_bond_angstrom": 1.958, "share_of_its_oxygens_on_Si": 0.28, "share_of_its_oxygens_on_Hf": 0.69}}, "Si_O_Si_bridges": 41, "oxygens_on_one_Si": 13, "O_O_bonds": 0}, "structure_from_the_learned_potentials": {"cell_angstrom": [10.5, 10.5, 30.0], "elements": "O O O O O O Si O O O O Si O Si O O O O O O Si Si O O O Si O O Si Si O O Si O O O Si Si O O O Si O Si O Si O O O O O Si Si Si O O Si Si O Si O Si O Si O O O Si O O O Si O Hf Hf O O Hf O Hf Hf O O Hf O O Hf O O O O O Hf Hf Hf O O O O O O Hf O Hf O O O Hf O Hf O Hf Hf Hf O O Hf O O O O O O Hf O O O O O O O O Hf O O O Hf Hf O O Hf Hf O O O O O Ta Ta O Ta O O O Ta O Sc O O O O Ta O O Sc O Ta O O O", "tags": "01110010100100101010101110010100001011001011010001100111001001001101110112221122112222222111111122212222122211122111112121111222112112212122211111111111111111111111111111", "positions_angstrom": [[5.513, 0.102, 5.762], [9.658, 0.525, 9.982], [2.602, 5.619, 12.204], [6.222, 7.32, 10.567], [1.048, 9.253, 6.526], [4.401, 6.578, 8.65], [5.68, 3.655, 10.246], [0.268, 1.223, 5.721], [2.099, 7.492, 16.341], [9.171, 1.807, 7.707], [7.974, 6.078, 5.593], [2.783, 7.416, 14.909], [6.774, 4.021, 6.571], [9.333, 6.546, 8.334], [8.06, 0.596, 12.111], [2.059, 8.61, 8.839], [9.33, 8.805, 11.498], [5.366, 3.629, 8.653], [9.329, 6.664, 9.924], [2.837, 3.448, 9.212], [5.071, 7.739, 9.56], [8.251, 4.642, 6.371], [6.689, 4.851, 10.691], [6.066, 9.652, 17.022], [3.732, 6.004, 14.804], [6.03, 10.327, 8.776], [4.247, 4.987, 6.608], [6.369, 10.381, 10.323], [10.263, 1.562, 8.86], [2.478, 8.877, 10.356], [8.074, 7.434, 7.78], [4.642, 2.486, 6.354], [9.298, 1.867, 6.087], [9.106, 3.44, 5.649], [0.22, 0.364, 12.404], [2.879, 0.58, 6.261], [6.578, 0.952, 11.504], [1.485, 6.755, 12.367], [4.71, 0.629, 8.235], [7.489, 8.835, 5.666], [6.097, 9.255, 14.014], [4.408, 0.924, 6.645], [1.592, 7.926, 11.272], [1.78, 0.767, 12.156], [7.22, 0.104, 7.722], [6.583, 6.17, 11.608], [5.75, 8.758, 8.539], [9.016, 5.047, 7.761], [2.831, 7.26, 6.705], [1.849, 2.309, 11.597], [2.317, 10.392, 10.893], [1.318, 0.357, 6.641], [1.547, 7.996, 7.432], [1.757, 2.957, 10.139], [1.602, 7.404, 13.834], [6.515, 2.348, 10.711], [7.268, 7.373, 6.346], [4.265, 6.544, 7.028], [8.27, 2.898, 15.063], [5.257, 3.793, 7.04], [1.049, 0.831, 8.178], [9.448, 1.984, 15.815], [5.643, 7.14, 6.386], [7.098, 10.354, 6.111], [4.453, 3.832, 11.333], [4.017, 8.482, 10.528], [0.276, 7.023, 7.714], [9.433, 10.433, 11.488], [0.466, 2.143, 15.261], [0.22, 2.899, 9.647], [8.124, 0.929, 5.449], [9.289, 7.173, 11.456], [6.592, 2.27, 17.19], [0.485, 1.922, 24.12], [0.486, 7.177, 24.119], [5.738, 3.075, 24.542], [2.732, 0.654, 13.473], [7.971, 6.321, 16.831], [9.24, 8.326, 24.543], [9.237, 9.762, 23.015], [0.702, 0.678, 20.416], [0.301, 10.1, 18.8], [2.231, 8.324, 24.545], [7.485, 7.178, 24.124], [7.485, 0.673, 22.534], [3.985, 0.672, 22.532], [2.236, 4.511, 23.022], [5.736, 8.326, 24.551], [9.236, 5.884, 24.492], [5.735, 9.914, 20.977], [5.091, 7.112, 16.608], [0.805, 7.372, 19.16], [0.729, 6.416, 17.313], [5.237, 8.098, 18.371], [7.322, 0.522, 20.327], [9.196, 4.75, 20.858], [7.489, 3.399, 22.727], [3.986, 5.924, 22.537], [0.489, 5.915, 22.539], [5.936, 1.033, 15.137], [0.487, 3.39, 22.73], [3.985, 7.175, 24.123], [5.733, 0.635, 24.489], [2.235, 9.76, 23.014], [3.834, 8.602, 14.501], [0.486, 8.639, 22.72], [2.238, 5.882, 24.493], [5.737, 4.515, 23.018], [9.724, 5.565, 16.38], [4.009, 0.38, 20.34], [8.149, 2.295, 19.982], [5.735, 9.763, 23.019], [9.24, 4.513, 23.021], [5.154, 0.874, 17.332], [4.08, 9.817, 18.628], [7.996, 4.937, 18.634], [4.156, 5.641, 20.372], [3.866, 4.12, 18.914], [2.234, 3.072, 24.55], [4.322, 3.282, 16.244], [3.986, 3.398, 22.733], [0.327, 2.591, 19.794], [2.159, 4.96, 20.788], [4.101, 5.244, 16.942], [0.369, 4.78, 18.814], [9.235, 0.632, 24.487], [3.987, 8.646, 22.734], [0.485, 0.666, 22.535], [5.566, 1.318, 19.353], [5.541, 7.192, 20.337], [7.485, 5.925, 22.539], [9.088, 7.355, 20.414], [7.346, 6.118, 20.287], [9.236, 3.074, 24.547], [5.734, 5.884, 24.492], [2.636, 1.901, 20.05], [7.486, 1.929, 24.116], [0.295, 6.003, 20.493], [7.485, 8.646, 22.732], [2.234, 0.63, 24.486], [3.985, 1.925, 24.118], [2.449, 2.251, 15.478], [2.146, 4.878, 17.12], [7.518, 7.652, 15.41], [10.444, 6.327, 12.213], [2.08, 2.275, 17.495], [3.635, 0.619, 15.82], [9.172, 3.452, 19.007], [9.489, 8.792, 19.061], [6.473, 4.98, 16.161], [2.049, 3.436, 18.891], [3.826, 6.596, 18.614], [2.846, 3.477, 13.95], [5.325, 0.811, 12.536], [6.438, 3.159, 15.529], [7.977, 6.643, 12.248], [7.437, 9.742, 15.541], [5.505, 6.114, 12.846], [7.121, 7.233, 18.478], [5.553, 3.627, 13.864], [8.931, 0.461, 15.76], [4.052, 4.546, 13.038], [9.484, 7.861, 17.426], [5.862, 4.708, 20.863], [5.657, 7.33, 14.636], [2.226, 9.948, 20.921], [4.626, 10.493, 14.129], [9.334, 10.169, 20.898], [7.914, 9.811, 18.864], [9.43, 2.607, 17.368]]}, "structure_after_r2SCAN": {"cell_angstrom": [10.5, 10.5, 30.0], "elements": "O O O O O O Si O O O O Si O Si O O O O O O Si Si O O O Si O O Si Si O O Si O O O Si Si O O O Si O Si O Si O O O O O Si Si Si O O Si Si O Si O Si O Si O O O Si O O O Si O Hf Hf O O Hf O Hf Hf O O Hf O O Hf O O O O O Hf Hf Hf O O O O O O Hf O Hf O O O Hf O Hf O Hf Hf Hf O O Hf O O O O O O Hf O O O O O O O O Hf O O O Hf Hf O O Hf Hf O O O O O Ta Ta O Ta O O O Ta O Sc O O O O Ta O O Sc O Ta O O O", "tags": "01110010100100101010101110010100001011001011010001100111001001001101110112221122112222222111111122212222122211122111112121111222112112212122211111111111111111111111111111", "positions_angstrom": [[5.513, 0.102, 5.762], [9.679, 0.513, 9.98], [2.666, 5.61, 12.185], [6.265, 7.302, 10.524], [1.048, 9.253, 6.526], [4.401, 6.578, 8.65], [5.741, 3.645, 10.223], [0.268, 1.223, 5.721], [2.3, 7.472, 16.322], [9.171, 1.807, 7.707], [7.974, 6.078, 5.593], [2.926, 7.382, 14.862], [6.774, 4.021, 6.571], [9.333, 6.546, 8.334], [8.11, 0.594, 12.113], [2.059, 8.61, 8.839], [9.378, 8.803, 11.516], [5.366, 3.629, 8.653], [9.366, 6.663, 9.924], [2.837, 3.448, 9.212], [5.088, 7.731, 9.553], [8.251, 4.642, 6.371], [6.768, 4.837, 10.642], [6.271, 9.635, 16.945], [3.866, 5.973, 14.756], [6.03, 10.327, 8.776], [4.247, 4.987, 6.608], [6.422, 10.37, 10.309], [10.263, 1.562, 8.86], [2.506, 8.872, 10.35], [8.074, 7.434, 7.78], [4.642, 2.486, 6.354], [9.298, 1.867, 6.087], [9.106, 3.44, 5.649], [0.272, 0.353, 12.407], [2.879, 0.58, 6.261], [6.643, 0.946, 11.476], [1.543, 6.738, 12.367], [4.71, 0.629, 8.235], [7.489, 8.835, 5.666], [6.231, 9.231, 13.957], [4.408, 0.924, 6.645], [1.639, 7.934, 11.298], [1.832, 0.758, 12.148], [7.22, 0.104, 7.722], [6.65, 6.154, 11.552], [5.75, 8.758, 8.539], [9.016, 5.047, 7.761], [2.831, 7.26, 6.705], [1.88, 2.298, 11.593], [2.346, 10.391, 10.871], [1.318, 0.357, 6.641], [1.547, 7.996, 7.432], [1.763, 2.951, 10.14], [1.688, 7.354, 13.849], [6.582, 2.339, 10.683], [7.268, 7.373, 6.346], [4.265, 6.544, 7.028], [8.429, 2.879, 14.986], [5.257, 3.793, 7.04], [1.049, 0.831, 8.178], [9.598, 1.966, 15.749], [5.643, 7.14, 6.386], [7.098, 10.354, 6.111], [4.522, 3.823, 11.308], [4.044, 8.471, 10.534], [0.276, 7.023, 7.714], [9.484, 10.432, 11.489], [0.616, 2.129, 15.207], [0.223, 2.889, 9.658], [8.124, 0.929, 5.449], [9.348, 7.172, 11.455], [6.775, 2.238, 17.105], [0.738, 1.899, 24.057], [0.738, 7.154, 24.056], [5.991, 3.052, 24.479], [2.807, 0.632, 13.456], [8.171, 6.285, 16.745], [9.492, 8.303, 24.48], [9.489, 9.739, 22.952], [0.951, 0.637, 20.345], [0.549, 10.048, 18.746], [2.483, 8.301, 24.482], [7.738, 7.155, 24.06], [7.738, 0.65, 22.471], [4.238, 0.649, 22.469], [2.488, 4.488, 22.959], [5.989, 8.303, 24.488], [9.489, 5.861, 24.429], [5.983, 9.882, 20.913], [5.274, 7.098, 16.522], [1.032, 7.32, 19.096], [0.93, 6.364, 17.248], [5.451, 8.065, 18.288], [7.568, 0.479, 20.256], [9.443, 4.706, 20.798], [7.742, 3.376, 22.664], [4.238, 5.901, 22.474], [0.741, 5.892, 22.476], [6.089, 1.01, 15.058], [0.74, 3.366, 22.666], [4.238, 7.152, 24.06], [5.985, 0.612, 24.426], [2.487, 9.737, 22.95], [3.961, 8.56, 14.411], [0.738, 8.616, 22.657], [2.491, 5.859, 24.43], [5.99, 4.492, 22.954], [9.926, 5.535, 16.297], [4.259, 0.353, 20.279], [8.362, 2.263, 19.923], [5.988, 9.74, 22.956], [9.492, 4.49, 22.958], [5.354, 0.854, 17.262], [4.306, 9.785, 18.579], [8.236, 4.922, 18.577], [4.4, 5.58, 20.298], [4.095, 4.069, 18.842], [2.486, 3.048, 24.487], [4.492, 3.217, 16.193], [4.239, 3.375, 22.67], [0.549, 2.544, 19.718], [2.398, 4.915, 20.727], [4.316, 5.199, 16.878], [0.596, 4.739, 18.747], [9.487, 0.609, 24.424], [4.239, 8.623, 22.671], [0.738, 0.642, 22.472], [5.806, 1.276, 19.286], [5.768, 7.15, 20.269], [7.737, 5.902, 22.476], [9.318, 7.314, 20.353], [7.572, 6.098, 20.214], [9.489, 3.051, 24.484], [5.986, 5.861, 24.428], [2.867, 1.86, 19.98], [7.739, 1.906, 24.053], [0.534, 5.958, 20.429], [7.738, 8.623, 22.669], [2.487, 0.607, 24.422], [4.237, 1.902, 24.055], [2.593, 2.187, 15.407], [2.363, 4.833, 17.064], [7.688, 7.619, 15.335], [10.498, 6.324, 12.218], [2.249, 2.227, 17.434], [3.798, 0.557, 15.771], [9.391, 3.42, 18.952], [9.724, 8.747, 18.992], [6.639, 4.939, 16.126], [2.267, 3.398, 18.817], [4.066, 6.54, 18.551], [2.955, 3.455, 13.924], [5.385, 0.8, 12.5], [6.59, 3.126, 15.44], [8.026, 6.635, 12.224], [7.611, 9.712, 15.435], [5.574, 6.096, 12.786], [7.333, 7.204, 18.394], [5.663, 3.64, 13.821], [9.091, 0.441, 15.705], [4.131, 4.546, 13.006], [9.698, 7.814, 17.363], [6.112, 4.673, 20.794], [5.822, 7.312, 14.554], [2.476, 9.917, 20.863], [4.739, 10.456, 14.088], [9.58, 10.133, 20.836], [8.149, 9.772, 18.795], [9.592, 2.586, 17.304]]}, "run_times": ["melt and quench of 2 cells with the learned potential PET-MAD, 64 runs (170 atoms): 2,195 to 5,505 s each on 4 vCPUs (AMD EPYC, Intel Xeon).", "r²SCAN relaxation, 126 runs (170 atoms): 146 to 971 s each on 16 vCPUs (AMD EPYC, Intel Xeon).", "HSE06 single point, 4 runs (170 atoms): 446 to 531 s each on 16 vCPUs (AMD EPYC)."]}